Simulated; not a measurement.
{"formula": "Ni3Ir2Zn", "space_group": "P-1", "property": "relaxed structure and formation energy", "method": {"name": "r²SCAN", "program": "dft", "known_error": "On magnetic metals in our tests, it missed measured formation enthalpies by 0.08 eV per atom and volumes by 2% on average. Its competing phases and elements may have used any of our builds. Put on one zero, their energies agreed within 0.13 meV per atom in nine of ten, but about one magnetic run in fifty ended in another state."}, "notes": ["A learned potential took the relaxation's first steps, and DFT finished it. No distortion of lower symmetry was looked for, except any that an order of spins or orbitals brings, so the crystal may be unstable against one.", "The values with spin–orbit coupling rest on a further run, with no atom moved and the spins started along c. All the others leave it out.", "The hull is built from a list of measured and predicted phases of these elements, in the same method. Most of those were relaxed by a learned potential and then loosely by DFT, which in a few left the potential's cell as it was.", "In our tests the cohesive energies of 22 transition metals missed by 0.4 eV per atom on average, and a compound carries its elements' errors in proportion.", "The states at the Fermi level are averaged over about 0.1 eV.", "A label such as Ni1 counts that element's sites, in the structure's order.", "The formation energy is relative to ferromagnetic fcc Ni, fcc Ir and hcp Zn.", "Our list of phases has no other structure of this formula, so none was compared.", "r²SCAN can give a metal moments that are too large, or that the real one lacks, and can choose the wrong order."], "values": {"formation_energy_eV_per_atom": -0.04, "energy_above_hull_meV_per_atom": 58, "cohesive_energy_eV_per_atom": 4.99, "band_gap_eV": 0.0, "states_at_fermi_level_per_eV_per_atom": 0.96, "unenhanced_sommerfeld_coefficient_mJ_per_K2_per_mol_of_atoms": 2.25, "density_g_per_cm3": 14.06, "volume_Å3_per_atom": 12.32, "magnetic_order": "ferromagnetic", "kind_of_order_is_decided_in_this_method": true, "net_moment_μB_per_formula_unit": 2.62, "formation_energy_with_spin_orbit_eV_per_atom": -0.048, "band_gap_with_spin_orbit_eV": 0.0, "states_at_fermi_level_with_spin_orbit_per_eV_per_atom": 0.97, "dimensions_of_bonding": 3, "is_polar": false, "nearest_neighbours_Å": {"Ni–Zn": 2.51, "Ni–Ir": 2.53}, "neighbours": {"Ni1": "2 Zn at 2.53 and 2.64 Å, 5 Ir at 2.53 to 2.61 Å and 5 Ni at 2.56 to 2.64 Å [cuboctahedron]", "Ni2": "3 Zn (2 at 2.53 and 1 at 2.62 Å), 5 Ni at 2.56 to 2.60 Å and 4 Ir at 2.57 to 2.64 Å [cuboctahedron]", "Ni3": "2 Zn at 2.51 and 2.62 Å, 5 Ir at 2.54 to 2.64 Å and 5 Ni at 2.57 to 2.64 Å [cuboctahedron]", "Ir1": "7 Ni at 2.53 to 2.64 Å, 2 Ir at 2.60 and 2.62 Å and 3 Zn (1 at 2.62, 1 at 2.64 and 1 at 2.65 Å) [cuboctahedron]", "Ir2": "7 Ni at 2.57 to 2.60 Å, 3 Ir (1 at 2.59, 1 at 2.60 and 1 at 2.62 Å) and 2 Zn at 2.62 and 2.66 Å [cuboctahedron]", "Zn": "7 Ni at 2.51 to 2.64 Å and 5 Ir at 2.62 to 2.66 Å [cuboctahedron]"}, "shortest_distances_of_other_pairs_Å": {"Zn–Zn": 3.66}, "lowest_mixture_of_other_formulas": [{"formula": "NiIr", "space_group": "I4_1/amd", "share_of_atoms": 0.667, "formation_energy_eV_per_atom": -0.021, "structure_is_from": "Alexandria"}, {"formula": "NiZn", "space_group": "P4/mmm", "share_of_atoms": 0.333, "formation_energy_eV_per_atom": -0.254, "structure_is_from": "the Materials Project"}], "energy_above_that_mixture_meV_per_atom": 58}, "structure": {"cell": {"a": 4.502, "b": 5.173, "c": 6.851, "alpha": 100.13, "beta": 95.74, "gamma": 107.47}, "sites": [["Ni", "2i", 0.2436, 0.3713, 0.2475], ["Ni", "2i", 0.2495, 0.0413, 0.9176], ["Ni", "2i", 0.2524, 0.7129, 0.5845], ["Ir", "2i", 0.2461, 0.2194, 0.5795], ["Ir", "2i", 0.2508, 0.5441, 0.9158], ["Zn", "2i", 0.2624, 0.887, 0.2484]], "relaxed_in": "r²SCAN", "before_relaxation": {"source": "a calculated one from the Alexandria database", "space_group": "P-1", "cell": {"a": 4.562, "b": 5.19, "c": 6.929, "alpha": 99.43, "beta": 95.76, "gamma": 108.24}, "sites": [["Ni", "2i", 0.2434, 0.3742, 0.2488], ["Ni", "2i", 0.2495, 0.0387, 0.9174], ["Ni", "2i", 0.255, 0.7125, 0.5849], ["Ir", "2i", 0.2407, 0.2189, 0.5814], ["Ir", "2i", 0.2506, 0.5404, 0.9134], ["Zn", "2i", 0.2662, 0.888, 0.248]]}}, "run_times": {"relaxation_and_ground_state": ["The learned potential PET-OMat, first guess at the structure, which DFT may not use (12 atoms): 9 s on 4 vCPUs (AMD EPYC).", "r²SCAN single point (12 atoms, 60 k-points, spin-polarised): 17 s on 4 vCPUs (AMD EPYC).", "r²SCAN single point, 51 runs: from 15 s (12 atoms, 315 k-points, light settings) to 3.4 min (24 atoms, 350 k-points, spin-polarised) on 16 vCPUs, summing to 40 min.", "r²SCAN relaxation, 3 runs (spin-polarised): from 68 s (12 atoms, 280 k-points, 5 steps) to 2.0 min (24 atoms, 140 k-points, 6 steps) on 16 vCPUs (Intel Xeon), summing to 4.6 min.", "r²SCAN single point, 2 runs (12 atoms, 315 k-points, spin-polarised, light settings): 3.6 to 4.8 min each on 16 vCPUs (Intel Xeon).", "r²SCAN single point with band energies, 2 runs (12 atoms, 624 k-points, spin-polarised): 57 s (bands at 398 k-points) and 96 s (bands at 399 k-points) on 16 vCPUs.", "r²SCAN single point with density of states (12 atoms, 140 k-points, 1,120-point k-mesh for the density of states, spin-polarised): 33 s on 16 vCPUs (Intel Xeon).", "r²SCAN+SOC single point with density of states (12 atoms, 140 k-points, 1,120-point k-mesh for the density of states): 2.8 min on 16 vCPUs (Intel Xeon).", "Together these used 16 vCPU-hours."]}}